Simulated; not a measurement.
{"formula": "Yb2MgSe4", "space_group": "Fd-3m", "property": "magnetic ground state among collinear orders", "method": {"name": "r²SCAN+rVV10", "program": "dft", "known_error": "On compounds of Ce, Yb and the actinides in our tests, it told rightly whether a magnet has a net moment or is an antiferromagnet in 29 of 41, and gave moments to 30 of 43 that have no magnetic order. Its competing phases and elements may have used any of our builds. Put on one zero, their energies agreed within 0.13 meV per atom in nine of ten, but about one magnetic run in fifty ended in another state."}, "notes": ["The moments are spins alone, and a site's is that within a sphere whose radius is about 0.4 of its atom's shortest bond.", "The values with spin–orbit coupling rest on a further run, with no atom moved and the spins started along c. All the others leave it out.", "r²SCAN binds trivalent Yb too weakly, by about 0.6 eV for each Yb atom beyond its usual error, and divalent YbCl₂ by 0.4, in our tests against measurement. It also puts Yb's filled 4f levels too high, which narrows the gap of a compound of divalent Yb or closes it.", "r²SCAN+rVV10 can give a metal moments that are too large, or that the real one lacks, and can choose the wrong order."], "caution": "Some of these results are doubtful; see the notes after them.", "values": {"magnetic_order": "antiferromagnetic", "kind_of_order_is_decided_in_this_method": true, "net_moment_μB_per_formula_unit": 0.0, "site_moments_μB": {"Yb": [0.67, -0.67]}, "with_spin_orbit": {"sizes_of_spin_moments_μB": {"Yb": 0.59}}, "without_it_on_the_same_k_points": {"sizes_of_spin_moments_μB": {"Yb": 0.67}}, "list_of_orders": [{"order": "the ground state's order (spins opposed in 2/3 of the Yb–Yb pairs at 4.06 Å and 1/3 at 7.03 Å)", "energy_meV_per_magnetic_atom": -17.9}, {"order": "spins opposed in 2/3 of the Yb–Yb pairs at 4.06 Å and 2/3 at 7.03 Å", "energy_meV_per_magnetic_atom": -13.2}, {"order": "spins opposed in half of the Yb–Yb pairs at 4.06 Å and half at 7.03 Å", "energy_meV_per_magnetic_atom": -10.7}, {"order": "spins opposed in 1/3 of the Yb–Yb pairs at 4.06 Å and 2/3 at 7.03 Å", "energy_meV_per_magnetic_atom": -8.2}, {"order": "parallel spins", "energy_meV_per_magnetic_atom": 0}]}, "structure": {"origin_choice": 2, "cell": {"a": 11.477}, "sites": [["Yb", "16c", 0, 0, 0], ["Mg", "8b", 0.375, 0.375, 0.375], ["Se", "32e", 0.2458, 0.2458, 0.2458]], "relaxed_in": "r²SCAN+rVV10", "starting_structure": "a calculated one from the Materials Project"}, "measured": ["The measured magnetic order is antiferromagnetic, by susceptibility and specific heat, on a polycrystal (from the report “Geometrically Frustrated Magnetism in the Heisenberg Pyrochlore Antiferromagnets AYb2X4 (A = Cd and Mg, X = S and Se)”).", "A real order can be non-collinear, or repeat over a longer distance than any of the few arrangements that are calculated."], "ground_state": {"method": "r²SCAN+rVV10", "program": "dft", "energy_above_hull_meV_per_atom": 77}, "notes_on_the_results": {"notes": ["By their coarse meshes of k-points, the list's energies can be several meV off.", "Spins are opposed in 2/3 of the Yb–Yb pairs at 4.06 Å.", "This is the lowest state found from 14 collinear starts. The list's distances and energies, per Yb, are from rougher runs with fewer k-points, on the structure relaxed from parallel spins. With the full k-points, and relaxed only where that promised a gain, this state lies 19.6 meV per Yb below parallel spins. Relaxing this order promised next to no gain, so its structure is the one to which the parallel start relaxed. The list leaves out the state without moments, which lies at +132.", "With an open 4f shell on Yb, the crystal may really have a gap: in our tests r²SCAN left none in NaYbS₂, to which HSE06 gave 2.2 eV.", "Spin–orbit coupling takes the ground state's density of states at the Fermi level from 0.32 to 0.51 per eV per atom. So large a change may come from a sharp peak, and is then unreliable."]}}